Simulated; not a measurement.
{"formula": "Hf4Fe2Bi5", "space_group": "P2/m", "property": "orbital make-up of the electronic states", "method": {"name": "r²SCAN+rVV10, with Löwdin's projections of the states", "program": "our DFT code", "known_error": "In our tests on 61 crystals, our DFT code and VASP agreed within 0.05 eV on a centre and 1 point on a share nine times in ten, but another choice of orbitals often changes a share by 10 to 60% of itself, and typically moves a centre by 0.1 eV, or by 0.3 for an early metal's d and 0.7 for a metal's p."}, "notes": ["Our DFT code projects the states on free atoms' orbitals, made orthogonal by Löwdin's method, and our own script averages over energy, so counts and shares are approximate.", "A shell's centre is the mean energy of the middle 80% of its filled states, over all its element's atoms, and its marks are the means around their 10% and 90% points. Its count includes its share of the bonds, so a formally empty shell has one too.", "Energies are from the Fermi level, and states are counted down to −12 eV, or −17 for Hf 5d, Bi 6s and Bi 6p. A shell may have gaps between its marks, so its centre is a mean and needn't be a level. Weight in a distant band can pull a mark far out, and the centre too.", "Densities of states are of both spins, and are converged to about 5%, except beside narrow peaks and in dips. Those at the Fermi level are averaged over about 0.1 eV, so beside a steep edge they take in its tail.", "The rest of the states lies in shells that aren't named, such as most elements' outer s, or in no orbital, as between the atoms. Most metals' empty p shells aren't projected on, so their neighbours' counts and shares take in part of that weight.", "These states are calculated without spin–orbit coupling, which would split Bi 6p and Hf 5d.", "The remaining notes are on the crystal's structure and ground state.", "r²SCAN puts the magnetic metals Cr, Fe and Co too low in energy beside many of their compounds, so one that has been made can seem unstable, most of all where that element is among its competing phases.", "r²SCAN+rVV10 can give a metal moments that are too large, or that the real one lacks, and can choose the wrong order."], "values": {"filled_shells": {"Hf 5d": {"electrons_per_atom": 3.0, "centre_eV": -2.42, "lower_mark_eV": -6.1, "upper_mark_eV": -0.7}, "Fe 3d": {"electrons_per_atom": 6.9, "centre_eV": -2.19, "lower_mark_eV": -3.7, "upper_mark_eV": -0.8}, "Bi 6s": {"electrons_per_atom": 1.8, "centre_eV": -10.89, "lower_mark_eV": -12.1, "upper_mark_eV": -5.9}, "Bi 6p": {"electrons_per_atom": 3.4, "centre_eV": -2.68, "lower_mark_eV": -5.1, "upper_mark_eV": -0.7}}, "states_at_the_fermi_level_per_eV_per_atom": 0.48, "mean_states_per_eV_per_atom_in_ranges_from_the_fermi_level": {"−1.5 to 0 eV": 0.74, "−0.3 to 0 eV": 0.44, "0 to 0.3 eV": 0.47, "0 to 1.5 eV": 0.65}, "shares_at_the_fermi_level_percent": {"Bi 6p": 39, "Hf 5d": 32, "Fe 3d": 21, "Bi 6s": 2, "the rest": 6}, "states_at_the_fermi_level_per_eV_per_atom_of_its_element": {"Hf 5d": 0.42, "Fe 3d": 0.55, "Bi 6s": 0.026, "Bi 6p": 0.42}}, "structure": {"cell": {"a": 8.509, "b": 3.349, "c": 11.346, "beta": 113.08}, "sites": [["Hf", "2m", 0.0381, 0, 0.7892], ["Hf", "2m", 0.2081, 0, 0.5498], ["Fe", "2n", 0.014, 0.5, 0.6124], ["Bi", "1b", 0, 0.5, 0], ["Bi", "2n", 0.3028, 0.5, 0.3518], ["Bi", "2n", 0.3564, 0.5, 0.8063]], "relaxed_in": "r²SCAN+rVV10", "starting_structure": "a calculated one from the Alexandria database"}, "ground_state": {"method": "r²SCAN+rVV10", "program": "our DFT code", "energy_above_hull_meV_per_atom": 162, "magnetic_order": "antiferromagnetic"}, "notes_on_the_results": {"notes": ["Within 1.5 eV of the Fermi level the density of states, per eV and atom and averaged over about 0.1 eV, is highest (1.07) at −1.45 eV. Within 1.5 eV of the Fermi level it is lowest (0.41) at −0.15 eV."]}, "run_times": {"this_property": ["Our DFT code, r²SCAN+rVV10 single point with density of states (22 atoms, 132 k-points, 600-point k-mesh for the density of states, spin-polarised): 9.8 min on 16 vCPUs (Intel Xeon)."]}}